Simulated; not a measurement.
{"formula": "CoInTiS3", "space_group": "P2_1/m", "property": "band gap and magnetic moments under pressure", "method": {"name": "r²SCAN, from cells of slightly less and more volume with the shape and atoms relaxed, at 0 K", "program": "dft", "known_error": "In our tests of r²SCAN on nine mostly stiff crystals without moments, the gap's dE/d ln V was on average 1.0 eV from the measured one and its dE/dP 7 meV per GPa, though a soft crystal's error per GPa can be many times that, and those tests say nothing of a magnet's slopes."}, "notes": ["The remaining notes are on the crystal's structure and ground state.", "A non-collinear magnetic order, of which none was calculated, may be lower.", "r²SCAN's large moments can open a gap in a chalcogenide or pnictide of Fe, Co or Ni that is really a metal, as FeSe is, though a real gap may also be over twice as wide.", "r²SCAN can choose the wrong magnetic order, or give one to a crystal that really has none.", "r²SCAN puts the magnetic metals Cr, Fe and Co too low in energy beside many of their compounds, so this crystal's energy above the hull may be too high."], "caution": "Some of these results are doubtful; see the notes after them.", "structure": {"cell": {"a": 7.755, "b": 3.497, "c": 10.031, "beta": 115.28}, "sites": [["Co", "2e", 0.0627, 0.25, 0.1158], ["In", "2e", 0.3269, 0.25, 0.7814], ["Ti", "2e", 0.7115, 0.25, 0.6643], ["S", "2e", 0.0783, 0.25, 0.3425], ["S", "2e", 0.5457, 0.25, 0.3847], ["S", "2e", 0.7686, 0.25, 0.9173]], "relaxed_in": "r²SCAN", "starting_structure": "a calculated one from the Alexandria database"}, "values": {"gap_slope_with_pressure_meV_per_GPa": null, "gap_slope_with_log_volume_eV": 0.3, "least_direct_gap_slope_with_log_volume_eV": 0.28, "log_moment_slope_with_log_volume": 0.34, "hydrostatic_bulk_modulus_GPa": null}, "ground_state": {"method": "r²SCAN", "program": "dft", "energy_above_hull_meV_per_atom": 73, "band_gap_eV": 0.55, "magnetic_order": "antiferromagnetic"}, "notes_on_the_results": {"notes": ["With 2% less and more volume (steps of 0.02 in ln V), and the shape and atoms relaxed, in the same magnetic order, the pressure changes by +0.57 and −0.48 GPa, which is a bulk modulus of 26.3 GPa. Each 1% of volume changes a by 0.56%, b by 0.15% and c by 0.54%, and the angles too. Since layers, chains and molecules are too easily squeezed without dispersion forces, that modulus can't be trusted, and nor can a slope per GPa, so neither counts as a result.", "The r²SCAN gap changes by −5 meV when squeezed and by +7 meV when stretched, so dE/d ln V is 0.30 eV and dE/dP is −11.4 meV per GPa.", "The least direct gap changes by −4 meV when squeezed and by +7 meV when stretched, so its dE/d ln V is 0.28 eV and its dE/dP is −10.8 meV per GPa.", "The integral of the spin density's size, which is 0.38 μB per atom, changes by −0.68% when squeezed and by +0.67% when stretched, so d ln m/d ln V is 0.34.", "A slope of under 1 eV in the volume is within the method's error, so even its sign is unsure.", "The remaining notes are on the crystal's structure and ground state.", "The crystal's relaxation moved far from the starting structure."]}, "run_times": {"this_property": ["r²SCAN relaxation in a fixed cell, 9 runs (12 atoms, 160 k-points, spin-polarised): from 19 s (1 step) to 65 s (6 steps) on 16 vCPUs (AMD EPYC), summing to 6.6 min.", "r²SCAN single point with band energies, 3 runs (12 atoms, 160 k-points, bands at 48 k-points, spin-polarised): 22 to 24 s each on 16 vCPUs (AMD EPYC), summing to 69 s.", "Together these used 2.1 vCPU-hours."]}}